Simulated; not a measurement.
{"formula": "ScNbZn6", "space_group": "P4/mmm", "property": "orbital make-up of the electronic states", "method": {"name": "r²SCAN, with Löwdin's projections of the states", "program": "our DFT code", "known_error": "In our tests on 61 crystals, our DFT code and VASP agreed within 0.05 eV on a centre and 1 point on a share nine times in ten, but another choice of orbitals often changes a share by 10 to 60% of itself, and typically moves a centre by 0.1 eV, or by 0.3 for an early metal's d and 0.7 for a metal's p."}, "notes": ["Our DFT code projects the states on free atoms' orbitals, made orthogonal by Löwdin's method, and our own script averages over energy, so counts and shares are approximate.", "A shell's centre is the mean energy of the middle 80% of its filled states, over all its element's atoms, and its marks are the means around their 10% and 90% points. Its count includes its share of the bonds, so a formally empty shell has one too.", "In our tests against measurement (in arXiv:1505.05245 and arXiv:2007.11150), r²SCAN put the d states of Zn and Cd 1.6 to 3.2 eV too high.", "Energies are from the Fermi level, and states are counted down to −17 eV. A shell may have gaps between its marks, so its centre is a mean and needn't be a level. Weight in a distant band can pull a mark far out, and the centre too.", "Densities of states are of both spins, and are converged to about 5%, except beside narrow peaks and in dips. Those at the Fermi level are averaged over about 0.1 eV, so beside a steep edge they take in its tail.", "The rest of the states lies in shells that aren't named, such as most elements' outer s, or in no orbital, as between the atoms. Most metals' empty p shells aren't projected on, so their neighbours' counts and shares take in part of that weight.", "The d shell of Sc is wide enough to take in part of the neighbours' states, so its weight in the filled states and at the Fermi level can be too high."], "structure": {"cell": {"a": 3.962, "c": 7.936}, "sites": [["Sc", "1a", 0, 0, 0], ["Nb", "1b", 0, 0, 0.5], ["Zn", "1c", 0.5, 0.5, 0], ["Zn", "1d", 0.5, 0.5, 0.5], ["Zn", "4i", 0, 0.5, 0.2578]], "relaxed_in": "r²SCAN", "starting_structure": "a calculated one from the Alexandria database"}, "values": {"filled_shells": {"Sc 3d": {"electrons_per_atom": 2.4, "centre_eV": -1.45, "lower_mark_eV": -5.6, "upper_mark_eV": -0.2}, "Nb 4d": {"electrons_per_atom": 5.4, "centre_eV": -1.6, "lower_mark_eV": -5.5, "upper_mark_eV": -0.3}, "Zn 3d": {"electrons_per_atom": 10.0, "centre_eV": -7.16, "lower_mark_eV": -7.6, "upper_mark_eV": -6.7}}, "states_at_the_fermi_level_per_eV_per_atom": 0.49, "mean_states_per_eV_per_atom_in_ranges_from_the_fermi_level": {"−1.5 to 0 eV": 0.61, "−0.3 to 0 eV": 0.54, "0 to 0.3 eV": 0.44, "0 to 1.5 eV": 0.33}, "shares_at_the_fermi_level_percent": {"Nb 4d": 38, "Sc 3d": 32, "Zn 3d": 2, "the rest": 27}, "states_at_the_fermi_level_per_eV_per_atom_of_its_element": {"Sc 3d": 1.26, "Nb 4d": 1.5, "Zn 3d": 0.015}}, "ground_state": {"method": "r²SCAN", "program": "our DFT code", "energy_above_hull_meV_per_atom": 58, "magnetic_order": "none"}, "notes_on_the_results": {"notes": ["Within 1.5 eV of the Fermi level the density of states, per eV and atom and averaged over about 0.1 eV, is highest (0.87) at −0.65 eV. It stays above half of that from −1.33 to +0.13 eV. Within 1.5 eV of the Fermi level it is lowest (0.25) at +1.25 eV."]}, "run_times": {"this_property": ["Our DFT code, r²SCAN single point with density of states (8 atoms, 405 k-points, 2,601-point k-mesh for the density of states): 15 s on 16 vCPUs (Intel Xeon)."]}}